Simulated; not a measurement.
{"subject": "a clean grain boundary", "material": "MgO (rock salt)", "boundary": "Σ5 (001) twist boundary", "method": "Plane-wave PAW DFT in our DFT code, at 0 K, without vibrations or spin–orbit coupling. The cell is a periodic bicrystal of 166 atoms, with two equivalent boundaries about 18 Å apart. r²SCAN relaxed its atoms (to 0.01 eV/Å, from a shaken start in place of the program's test for saddles) and its third vector, with the other two held at r²SCAN's bulk lattice. The boundary's energy is the bicrystal's excess over the perfect crystal, on the same k-points in the plane. The work of separation is the energy to part one boundary into two faces in the same repeat, so it has no plastic work and no larger reconstruction. The faces are as the cut leaves them, and may keep part of the boundary. r²SCAN relaxed the faces on a coarser mesh, and their energy is on the bicrystal's. The values in HSE06 and PBEsol are single points on r²SCAN's structures, scaled evenly to each method's own bulk volume. The bicrystal's mesh has 16 k-points (8 in HSE06), a Gaussian smearing of 0.01 eV is extrapolated to none, and the smooth cutoff's middle is 540 eV in r²SCAN, 510 eV in HSE06 and 510 eV in PBEsol. The search for lower electronic states was on for these energies.", "search": "Potentials only proposed the structures. 2,011 trials, many with annealing, varied the grains' slide and the boundary's number of atoms, in one coincidence cell alone, at the crystal's own composition. Most ran on the learned potential NEP89, and the learned potential PET-MAD ranked the best. The first two searches, which were independent, ended on the same energy. r²SCAN relaxed 4 candidates, and this is the lowest that ended soundly, or the simplest within 0.003 J/m² plus 0.7% of it. The cut is the weakest that the potential found among 101 flat and wavy ones.", "lab_check": "Too few measurements could be compared to pass or fail our energies of oxides' boundaries. The mean error of r²SCAN was 0.83 J/m² for 2 loosely measured polycrystals, MgO and Al₂O₃ (45% of their size). Two or three ordered boundaries stood for each.", "our_tests": "These are of samples from all our crystals. Of 62 boundaries searched again, about three times as long and from other seeds, 4 fell by 3 to 5% in energy and no other by over 1%. In 30, grains 1.7 times as thick changed the energy by 1.3% on average (at most 6.5%), and the excess volume by 0.03 Å (10% of its mean). Relaxing 13 again, with no symmetry and the program's own tolerances and test for saddles, left 12 within 0.5%, while one grain of the other transformed. On six, VASP's r²SCAN was within 3% of our DFT code's in the work of separation, and in the energy within 4%, or 0.003 J/m² for a twin of 0.02.", "doubts": ["Its work of separation is an upper bound, as a larger repeat or a further search may find a weaker cut."], "geometry": {"disorientation_deg": 36.9, "lower_grain's_directions": {"x": "[310]", "y": "[-130]"}, "r²SCAN_lattice_constants_A": [4.204, 4.204, 4.204], "in_series": ["twist on (001), at 36.9° (the twist angle)"]}, "boundary_energy_J_m2": {"r²SCAN": 1.83, "HSE06": 1.768, "PBEsol": 1.717}, "r²SCAN_plain_faces": {"about": "r²SCAN relaxed the perfect crystal's slab, 14 Å thick or more and in its smallest repeat, at the flat cut on this plane that the potential found weakest. Where the grains' planes differ, it's the mean of their two slabs. Those faces may be polar, and then lie far above the reconstructed ones that a real crystal would have. The work to those faces is the work of that cleaving less the boundary's energy.", "work_of_cleaving_the_perfect_crystal_J_m2": 2.18, "work_of_separation_to_those_faces_J_m2": 0.35}, "r²SCAN_form": {"about": "A bond joins unlike atoms within 2.63 Å, so any between like atoms go uncounted. An atom is disturbed if its nearest shells, of twelve or more atoms, lie, as a root mean square, over a tenth of the shortest bond from their places in either grain. A hole's radius is the distance from its middle to the nearest nucleus. Counts are for one boundary.", "excess_volume_A3_per_A2": 0.56, "repeat_in_coincidence_cells": 1, "repeat's_area_A2": 44.2, "the_boundary's_plane_is": "no mirror or glide plane", "disturbed_atoms_per_nm2": 63.4, "net_bonds_missing_per_nm2": 13.6, "bonds_cut_in_separation_per_nm2": 18.1, "shortest_distances_A": {"bicrystal": {"Mg–Mg": 2.76, "Mg–O": 1.91, "O–O": 2.77}, "bulk": {"Mg–Mg": 2.97, "Mg–O": 2.1, "O–O": 2.97}}, "roomiest_hole's_radius_A": {"bicrystal": 2.22, "bulk": 1.82}}, "r²SCAN_sites": {"about": "The 6 most disturbed of the boundary's unlike sites, and then the bulk's.", "columns": ["element", "height_over_the_boundary_A", "in_each_repeat", "bonds", "shortest_bond_A", "mean_bond_A", "voronoi_volume_A3", "bader_charge_e"], "rows": [["O", 0.0, 4, 5, 1.91, 2.05, 10.7, -1.73], ["Mg", 0.0, 4, 5, 1.91, 2.06, 10.7, 1.73], ["Mg", 2.23, 2, 5, 2.04, 2.1, 11.9, 1.74], ["Mg", 2.16, 8, 6, 2.04, 2.12, 9.4, 1.74], ["O", 2.17, 8, 6, 2.04, 2.12, 9.5, -1.74], ["O", 2.16, 2, 5, 2.09, 2.11, 12.0, -1.73], ["Mg", "bulk", null, 6, 2.1, 2.1, 9.3, 1.74], ["O", "bulk", null, 6, 2.1, 2.1, 9.3, -1.74]]}, "band_edges_eV": {"about": "The bicrystal's levels are of its sampled k-points alone, which can miss their extremes by tenths of an eV, and a level within about 0.05 eV of an edge can't be told from it. The grains' edges are the perfect crystal's, aligned by the potentials at the atoms in their middles, and where the grains differ, the edge nearer to midgap is taken, and their offset alone narrows the cell's gap. A level beyond its edge, or a gap wider than the crystal's, comes from that sampling or the thin grains, and means only that no level was found in the gap there.", "r²SCAN": {"gap": 4.56, "the_perfect_crystal's_gap": 5.69, "highest_filled_level_over_the_valence_edge": 0.14, "lowest_empty_level_over_the_conduction_edge": -0.99}, "HSE06": {"gap": 5.49, "the_perfect_crystal's_gap": 6.55, "highest_filled_level_over_the_valence_edge": 0.13, "lowest_empty_level_over_the_conduction_edge": -0.93}, "PBEsol": {"gap": 3.74, "the_perfect_crystal's_gap": 4.62, "highest_filled_level_over_the_valence_edge": 0.13, "lowest_empty_level_over_the_conduction_edge": -0.75}}, "r²SCAN_other_forms": [{"repeat_in_coincidence_cells": 1, "boundary_energy_J_m2": 2.021, "excess_volume_A3_per_A2": 1.01}, {"repeat_in_coincidence_cells": 1, "boundary_energy_J_m2": 2.226, "excess_volume_A3_per_A2": 1.0}], "r²SCAN_structure": {"about": "The relaxed bicrystal, in Cartesian Å. One boundary lies at z = 17.98, and the other at about 1.", "cell": [[6.647, 0.0, 0.0], [0.0, 6.647, 0.0], [3.323, 0.665, 36.018]], "atoms": ["O 0.33 4.98 1.02", "O 5.65 1.66 1.02", "O 2.32 2.99 1.02", "O 3.66 6.32 1.02", "Mg 3.67 1.64 1.02", "Mg 0.35 3.01 1.02", "Mg 5.63 6.33 1.02", "Mg 2.31 4.97 1.02", "O 1.33 0.66 3.18", "Mg 5.98 1.37 3.18", "Mg 2.04 2.66 3.18", "Mg 0.62 5.31 3.18", "Mg 3.33 6.60 3.18", "O 6.66 3.30 3.19", "O 2.65 4.68 3.19", "O 3.96 1.98 3.19", "O 5.35 5.99 3.19", "Mg 4.65 3.99 3.25", "Mg 1.33 0.66 5.27", "O 4.65 3.99 5.29", "O 5.98 1.34 5.30", "O 0.66 5.31 5.30", "O 3.33 6.64 5.30", "O 2.00 2.66 5.30", "Mg 3.98 1.98 5.30", "Mg 6.66 3.32 5.30", "Mg 2.65 4.66 5.30", "Mg 5.33 5.99 5.30", "O 1.33 0.66 7.39", "Mg 3.32 6.65 7.40", "Mg 1.99 2.66 7.40", "Mg 4.65 3.99 7.40", "Mg 7.31 5.32 7.40", "Mg 5.98 1.33 7.40", "O 2.66 4.65 7.40", "O 5.32 5.98 7.40", "O 3.99 1.99 7.40", "O 6.65 3.32 7.40", "Mg 1.33 0.66 9.50", "O 1.99 2.66 9.50", "O 4.65 3.99 9.50", "O 3.32 6.65 9.50", "O 5.98 1.33 9.50", "O 7.31 5.32 9.50", "Mg 6.65 3.32 9.50", "Mg 3.99 1.99 9.50", "Mg 2.66 4.65 9.50", "Mg 5.32 5.98 9.50", "O 3.99 1.99 11.60", "O 1.33 0.67 11.60", "O 2.66 4.65 11.60", "O 6.65 3.32 11.60", "Mg 3.33 6.65 11.60", "Mg 4.65 3.99 11.60", "Mg 1.99 2.66 11.60", "Mg 5.98 1.33 11.60", "Mg 7.31 5.32 11.60", "O 5.32 5.98 11.60", "Mg 2.67 4.67 13.70", "Mg 6.63 3.33 13.70", "Mg 4.00 1.99 13.70", "Mg 1.32 0.65 13.70", "O 7.32 5.31 13.70", "O 5.99 1.34 13.70", "O 3.32 6.65 13.70", "O 4.65 3.98 13.70", "O 1.99 2.66 13.71", "Mg 5.32 5.98 13.73", "Mg 1.99 2.66 15.75", "O 6.64 3.35 15.81", "O 7.95 0.65 15.81", "O 4.00 1.97 15.81", "O 2.69 4.66 15.81", "Mg 7.31 5.27 15.81", "Mg 4.61 3.98 15.81", "Mg 6.02 1.33 15.81", "Mg 3.32 6.69 15.81", "O 5.32 5.98 15.82", "O 6.31 1.66 17.98", "O 7.65 4.99 17.98", "O 4.32 3.65 17.98", "O 2.99 6.98 17.98", "Mg 2.97 5.00 17.98", "Mg 6.30 3.64 17.98", "Mg 7.66 6.96 17.98", "Mg 4.34 1.68 17.98", "O 1.99 2.66 20.13", "Mg 7.93 4.66 20.14", "Mg 6.64 1.95 20.14", "Mg 2.70 0.66 20.14", "Mg 3.99 3.37 20.14", "O 7.32 6.67 20.14", "O 4.62 1.34 20.14", "O 3.31 5.29 20.14", "O 6.01 3.98 20.14", "Mg 5.32 5.98 20.21", "Mg 8.64 2.66 22.23", "O 5.32 5.98 22.25", "O 3.99 3.33 22.25", "O 7.97 4.66 22.25", "O 2.66 0.66 22.25", "O 6.64 1.99 22.25", "Mg 7.32 6.65 22.26", "Mg 3.31 5.31 22.26", "Mg 4.64 1.34 22.26", "Mg 5.99 3.98 22.26", "O 8.64 2.66 24.35", "Mg 3.99 3.32 24.35", "Mg 6.65 1.99 24.35", "Mg 5.32 5.98 24.35", "Mg 7.98 4.65 24.35", "Mg 2.66 0.67 24.35", "O 5.98 3.99 24.35", "O 4.65 1.33 24.35", "O 7.31 6.65 24.35", "O 3.32 5.32 24.35", "Mg 8.64 2.66 26.45", "O 5.32 5.98 26.46", "O 3.99 3.32 26.46", "O 6.65 1.99 26.46", "O 7.98 4.65 26.46", "O 2.66 0.67 26.46", "Mg 5.98 3.99 26.46", "Mg 7.31 6.65 26.46", "Mg 4.65 1.33 26.46", "Mg 3.32 5.32 26.46", "O 4.65 1.33 28.56", "O 5.98 3.99 28.56", "O 3.32 5.32 28.56", "O 8.64 2.66 28.56", "O 7.31 6.65 28.56", "Mg 3.99 3.32 28.56", "Mg 2.66 0.67 28.56", "Mg 5.32 5.98 28.56", "Mg 6.65 1.99 28.56", "Mg 7.98 4.65 28.56", "O 3.99 3.32 30.66", "O 5.32 5.98 30.66", "O 9.31 0.66 30.66", "O 6.65 1.99 30.66", "Mg 5.98 3.99 30.66", "Mg 3.32 5.32 30.66", "Mg 4.65 1.33 30.66", "Mg 8.64 2.66 30.66", "Mg 7.31 6.64 30.66", "O 7.98 4.65 30.66", "Mg 9.29 0.66 32.76", "Mg 6.66 2.00 32.76", "Mg 5.33 5.97 32.76", "Mg 3.98 3.34 32.76", "O 5.98 3.98 32.76", "O 8.65 2.65 32.76", "O 7.31 6.65 32.76", "O 3.33 5.32 32.76", "O 4.65 1.33 32.77", "Mg 7.98 4.65 32.79", "Mg 4.65 1.33 34.81", "O 9.30 7.28 34.87", "O 5.35 5.97 34.87", "O 6.66 2.02 34.87", "O 3.96 3.33 34.87", "Mg 8.68 2.66 34.87", "Mg 3.33 5.36 34.87", "Mg 7.27 6.65 34.87", "Mg 5.98 3.95 34.87", "O 7.98 4.65 34.88"]}, "run_times": ["search for the boundary's low forms, on the learned potential NEP89 (in LAMMPS) and the learned potential PET-MAD, 2 runs: 1,286 to 1,490 s each on 16 vCPUs (AMD EPYC).", "r²SCAN relaxation of the bulk, in our DFT code (2 atoms): 5 s on 16 vCPUs (AMD EPYC).", "r²SCAN relaxation of one form of the boundary, with single points of it and of the perfect crystal, in our DFT code, 4 runs (150 to 170 atoms): 167 to 317 s each on 16 vCPUs (AMD EPYC, Intel Xeon).", "r²SCAN single points of the bicrystal and the perfect crystal, in our DFT code (166 atoms): 714 s on 16 vCPUs (Intel Xeon).", "search for the weakest cut, on the learned potential PET-MAD (166 atoms): 137 s on 16 vCPUs (AMD EPYC).", "r²SCAN relaxation and single point of the cleaved cell, in our DFT code (166 atoms): 303 s on 32 vCPUs (AMD EPYC).", "HSE06 relaxation of the bulk, in our DFT code (2 atoms): 25 s on 16 vCPUs (AMD EPYC).", "HSE06 single points of the bicrystal and the perfect crystal, in our DFT code (166 atoms): 115 s on one H100.", "HSE06 single point of the cleaved cell, in our DFT code (166 atoms): 68 s on one H100.", "PBEsol relaxation of the bulk, in our DFT code (2 atoms): 5 s on 16 vCPUs (AMD EPYC).", "PBEsol single points of the bicrystal and the perfect crystal, in our DFT code (166 atoms): 30 s on one H100.", "PBEsol single point of the cleaved cell, in our DFT code (166 atoms): 14 s on one H100.", "r²SCAN single points of the bicrystal and the perfect crystal, in our DFT code, 2 runs (162 to 170 atoms): 19 to 23 s each on one H100.", "search for the perfect crystal's weakest flat cut, on the learned potential PET-MAD (14 atoms): 27 s on 8 vCPUs (Intel Xeon).", "r²SCAN relaxation and single point of the cleaved cell, in our DFT code (14 atoms): 60 s on 8 vCPUs (Intel Xeon)."]}